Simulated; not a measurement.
{"formula": "BaSc2Te4", "space_group": "Pnma", "property": "point defect", "of": {"defect": "Zr on Sc's site", "site": ["Sc", "4c", 0.0804, 0.25, 0.9035]}, "method": {"name": "HSE06 supercell at one k-point, with the atoms held where r²SCAN+rVV10 left them after a search in PBEsol, and corrected for its size", "program": "VASP 6.6.1, with our DFT code for the band gap and the permittivities, and pydefect 0.10.1 for the correction"}, "notes": ["Charges from +1 to −1 were calculated, in a supercell of 84 atoms whose images lie 12.9 Å apart. There, at one mean-value k-point, away from Γ, VASP relaxed twelve defect structures with PBEsol, and then, with r²SCAN+rVV10, the best at each charge that the defect held. A relaxation stops, often at its first step in the second functional, once it is predicted to gain under 4 meV more in the first or 8 meV in the second, and that gain is counted. One that runs out of steps may have up to 50 meV left. The size correction (after Kumagai and Oba) uses a static permittivity of 16 to 20 by axis. Of two sites it is on the one that is lowest at a charge of +1, by 0.05 eV in PBEsol. Its other charges were started only there, and on another site its levels may differ.", "Only the nearest neighbours are listed, so longer bonds may be left out.", "The remaining notes are on the crystal's structure and ground state.", "Without spin–orbit coupling, a narrow gap in r²SCAN+rVV10 of a compound of Sb, Te, Hg or Tl can be too wide as well as too narrow.", "With spin–orbit coupling a gap in r²SCAN+rVV10 is usually too narrow, so it needn't be nearer the real one than the gap without."], "caution": "Some of these results are doubtful; see the notes after them.", "structure": {"cell": {"a": 13.349, "b": 4.284, "c": 15.595}, "sites": [["Ba", "4c", 0.2374, 0.25, 0.1718], ["Sc", "4c", 0.0561, 0.25, 0.3904], ["Sc", "4c", 0.0804, 0.25, 0.9035], ["Te", "4c", 0.0882, 0.25, 0.5738], ["Te", "4c", 0.297, 0.25, 0.8502], ["Te", "4c", 0.3781, 0.25, 0.5264], ["Te", "4c", 0.4716, 0.25, 0.2845]], "relaxed_in": "r²SCAN+rVV10", "starting_structure": "a calculated one from the Materials Project"}, "values": {"host_band_gap_eV": 1.04, "stable_charges": [1, 0], "transition_levels": [{"charges": "+1/0", "above_valence_band_eV": 0.87, "below_conduction_band_eV": 0.17}]}, "ground_state": {"method": "r²SCAN+rVV10", "program": "our DFT code", "energy_above_hull_meV_per_atom": 0, "magnetic_order": "none"}, "notes_on_the_results": {"notes": ["VASP then ran HSE06 on four of the defect's structures and on the perfect cell, with the atoms held. Those are the states that were stable in r²SCAN or might become so, with any other spin that lay lowest in PBEsol but that neither of the two could hold, and the hybrid hasn't tested any other charge. The valence-band top is the perfect cell's highest level, moved by r²SCAN's step from its k-point to the true top, and the gap of 1.0 eV is HSE06's by our DFT code. These values leave out spin–orbit coupling, which narrows the ground state's gap by 0.22 eV.", "As the Fermi level rises through the gap, the defect's charge goes from +1 to 0. (+1/0) lies 0.87 eV above the valence-band top and 0.17 eV below the conduction-band bottom. No negative state was found to be stable in the gap (though the crossing (0/−1) lies only 0.42 eV inside the conduction band).", "Counting from the valence-band top, the study from r²SCAN+rVV10's energies, in the same gap, has (+1/0) at 0.82 eV.", "At a charge of +1, it has 6 Te at 2.89 to 2.98 Å, where Sc had 6 Te at 2.91 to 3.01 Å. At a charge of 0, with one unpaired electron and 71% of the atoms' spin on one Zr, it has 6 Te at 2.92 to 3.01 Å, where Sc had 6 Te at 2.91 to 3.01 Å.", "Where Zr has a partly filled d or f shell, its levels are less sure, since its structures and spins come from semilocal functionals, and a hybrid too can misplace such a shell. At a charge of −1 the extra electrons spread widely from each of the search's usual starting structures that settled in PBEsol, whose conduction band lies too low. So four distorted starting structures were relaxed again at a k-point where that band lies 0.35 eV higher. None gave a settled structure with those electrons localised in the gap. A DX centre isn't ruled out.", "The remaining notes are on the crystal's structure and ground state.", "The ground state's band edges weren't searched for again with spin–orbit coupling, so its gap with that may be too wide."], "on_the_method": {"known_error": "Twenty donors' levels were 0.13 eV from measured ones on average, but the eight deeper than 0.1 eV were 0.3 off and the worst 1.2."}}, "run_times": {"this_property": ["Our DFT code, r²SCAN single point, 2 runs (28 atoms): 23 s (12 k-points) and 91 s (60 k-points) on 4 vCPUs (Intel Xeon).", "Our DFT code, r²SCAN single point with band energies (28 atoms, 24 k-points, bands at 63 k-points): 4 s on one H100 GPU.", "Our DFT code, r²SCAN single point with band energies (28 atoms, 24 k-points, bands at 4 k-points): 67 s on 4 vCPUs (Intel Xeon Platinum 8375C).", "Our DFT code, HSE06 single point with band energies (28 atoms, 10 k-points, bands at 1 k-point): 4.8 min on 32 vCPUs (AMD EPYC).", "Our DFT code, r²SCAN single point with band energies (28 atoms, 24 k-points, bands at 4 k-points): 16 s on 16 vCPUs (AMD EPYC).", "Our DFT code, r²SCAN DFPT Γ-point phonons, permittivity and Born charges with their ground state (28 atoms, 60 k-points, further k-points of its own for the field's response): 9.6 min on 16 vCPUs (AMD EPYC).", "pydefect, finite-size charge corrections, 19 runs: 2 to 4 s each on 4 vCPUs, summing to 51 s.", "Its runs, timed or not, include those on the perfect crystal, and the semilocal search for the defect's structures."]}}